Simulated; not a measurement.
{"material": "amorphous La₂₇Te₇₃ oxide", "nominal_atomic_percent": {"La": 9.42, "O": 65.1, "Te": 25.48}, "how_its_cells_were_made": "The learned potential PET-MAD-S 1.6 cooled 6 melts of about 102 atoms (starting temperature 3200 to 4000 K) at 70 to 88 K/ps, with its pressure corrected to DFT's, to 45% of their starting temperature, and then to 300 K in a few ps. VASP, in r²SCAN+rVV10 without spin, then relaxed each glass's atoms and volume at 0 K. Springs kept the hot anions from pairing. So fast a quench leaves more disorder than a real glass has, and the composition may really crystallise or unmix.", "cell": "Number 3 of 6. One cell's values scatter about the glass's.", "atoms_in_the_cell": {"La": 10, "O": 67, "Te": 26}, "structure": {"method": "A learned potential's quench, last relaxed in r²SCAN+rVV10 by our DFT code.", "cubic_cell_side_angstrom": 11.899, "positions_angstrom": {"La": [[8.85, 7.93, 7.02], [4.24, 6.87, 9.71], [5.89, 2.38, 0.04], [10.51, 11.89, 0.36], [7.26, 8.69, 0.67], [6.99, 1.14, 6.58], [2.27, 1.56, 1.15], [4.18, 11.3, 10.1], [10.6, 4.07, 1.08], [4.97, 11.27, 2.74]], "O": [[9.58, 8.21, 2.42], [10.26, 2.58, 11.15], [11.32, 1.68, 1.79], [6.26, 5.68, 8.9], [3.67, 10.96, 4.93], [11.85, 5.73, 11.45], [2.94, 9.45, 11.08], [4.83, 9.09, 8.85], [1.27, 0.65, 3.28], [11.17, 7.95, 10.32], [9.05, 2.34, 6.59], [7.1, 3.79, 5.55], [11.16, 5.92, 2.67], [6.41, 7.04, 11.09], [4.72, 1.72, 5.51], [11.36, 6.99, 7.94], [8.94, 11.49, 6.17], [3.59, 6.27, 4.59], [7.58, 3.21, 10.42], [8.4, 0.62, 11.08], [3.68, 1.35, 3.18], [0.94, 3.4, 0.13], [0.44, 4.66, 9.31], [0.87, 3.4, 2.74], [6.25, 1.56, 2.39], [1.35, 7.38, 6.02], [9.29, 6.78, 0.1], [2.02, 7.08, 8.89], [10.69, 9.44, 6.73], [9.98, 3.23, 3.34], [0.28, 4.09, 5.06], [4.8, 9.35, 1.22], [4.98, 8.61, 4.22], [10.66, 4.36, 7.34], [4.33, 0.57, 0.34], [2.45, 2.93, 10.06], [0.82, 2.33, 7.17], [2.96, 3.68, 4.38], [11.67, 10.47, 1.94], [7.2, 0.39, 8.77], [7.64, 8.89, 4.75], [7.21, 10.34, 2.31], [6.36, 7.62, 6.82], [8.5, 7.38, 9.25], [9.54, 9.58, 0.04], [10.95, 11.76, 9.7], [6.7, 7.28, 2.43], [3.68, 8.33, 6.69], [3.81, 4.75, 8.66], [4.81, 1.88, 9.88], [5.89, 3.16, 7.81], [8.17, 3.11, 1.36], [4.65, 4.67, 11.52], [0.94, 0.44, 11.48], [4.26, 3.42, 1.77], [6.58, 10.36, 10.74], [2.03, 11.81, 9.0], [2.49, 5.36, 1.83], [8.92, 0.57, 2.67], [9.49, 6.76, 4.95], [2.57, 10.73, 1.97], [8.18, 5.21, 7.3], [3.72, 7.04, 0.19], [11.27, 11.28, 4.68], [6.85, 11.66, 4.55], [7.38, 9.73, 7.99], [4.58, 11.87, 7.5]], "Te": [[1.03, 8.13, 7.74], [11.54, 2.09, 3.63], [6.22, 4.84, 7.01], [1.04, 10.69, 3.28], [1.68, 4.59, 10.83], [0.64, 4.13, 6.98], [0.61, 0.95, 9.66], [5.53, 9.3, 7.13], [3.85, 2.88, 8.61], [6.49, 7.42, 4.26], [3.1, 8.03, 4.92], [10.64, 8.08, 0.39], [8.3, 10.7, 3.81], [10.76, 11.3, 6.49], [1.68, 4.93, 3.69], [8.0, 2.22, 2.99], [10.72, 7.41, 3.7], [4.63, 2.85, 3.68], [3.03, 8.84, 0.91], [3.38, 0.46, 6.13], [4.35, 5.47, 1.29], [9.18, 4.08, 5.96], [10.94, 6.12, 9.73], [7.67, 5.99, 10.18], [8.94, 2.06, 9.91], [7.97, 10.77, 9.57]]}}, "density": {"method": "The volume that VASP's r²SCAN+rVV10 gave after the learned potential's quench.", "known_error": "It was 4% from the measured density (root mean square) in 45 oxide glasses and dense films.", "g_per_cm3": 5.7}, "thermal_conductivity": {"method": "Calculated by the harmonic theory of Allen and Feldman, in r²SCAN+rVV10 without spin, by our plane-wave PAW DFT code. That relaxed the cell's atoms again at its volume, to 0.003 eV/Å, and found its force constants by perturbation theory, at 500 eV and Γ. They were interpolated to 4×4×4 wavevectors, with the long-ranged forces of the Born charges. A mode's diffusivity sums its couplings to the others by the heat flux, and we gave that sum's delta function a Gaussian's standard deviation of 0.82 meV, which is four spacings of the lower half of the modes. The modes have Bose–Einstein statistics, and the structure is frozen at every temperature. Anharmonicity, the long free paths of sound waves, any electrons' heat and a film's interfaces are left out.", "known_error": "It usually reads low, and it failed its check on films. For about 55 bulk oxide glasses at room temperature, it gave a median 0.8 of the measured value, and 0.65 to 1.1 for eight in ten. About a quarter of those were measured as diffusivities, which we multiplied by our own heat capacities. For 19 oxide and nitride films the median was 0.8 too, but that range was 0.5 to 1.6, and it predicted the changes between one laboratory's films no better than assuming none. In–Zn and In–Ga–Zn oxides read 0.45 to 0.75, and no oxide of Hf or Zr could be checked. Other temperatures are nearly unchecked, and the cold values can be much lower still, as Si₃N₄'s was at 100 K.", "at_300_k_w_per_m_k": 0.51, "along_x_y_and_z_at_300_k_w_per_m_k": [0.537, 0.485, 0.507], "by_temperature_w_per_m_k": {"100 K": 0.309, "150 K": 0.39, "200 K": 0.445, "250 K": 0.483, "300 K": 0.51, "400 K": 0.543, "500 K": 0.562, "600 K": 0.573}}, "dielectric_response": {"method": "Perturbation theory in r²SCAN+rVV10 by our DFT code, on a shifted 2×2×2 mesh, with the ions' part from the harmonic modes at Γ. One soft mode can dominate that part in a cell.", "known_error": "These weren't themselves checked against measurements. In 356 oxide cells both constants were a median 2% above those of a method in VASP, whose static constant erred by about 25% against measured oxides. That one was 1.6 to 1.8 times too high for five of nine films with much La or Zr, and only 0.4 to 0.6 of the four highest measured constants, those of Nb₂O₅, SrTa₂O₆, LaLuO₃ and a bismuth borate.", "electronic_dielectric_constant": 4.27, "static_dielectric_constant": 22.9, "mean_born_charges_e": {"La": 4.38, "O": -2.19, "Te": 3.96}}, "run_times": ["r²SCAN+rVV10 relaxation, perturbation theory with a field and Allen–Feldman sums in our DFT code (103 atoms): 824 s on 16 vCPUs (AMD EPYC)."]}